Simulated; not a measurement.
{"series": "Knocking atoms off bare Si(100), with buckled dimers (p(2×2)), then modified (added H: 2 in the cell, or 1.7 per nm²), along the normal", "what_changes": "the kicked atoms", "about": "These values are gathered from the members' own records, and the series may have further members that aren't given here. A pair of members is compared in the methods that have both. The methods disagree on it if two put it in opposite orders, each by more than any stated margin, and it's otherwise too close to tell if one is within that margin. Signs are counted likewise. A percentage is null where the mean size is within the margin. Agreement between methods doesn't show that they're right.", "quantities": [{"quantity": "the least kick that takes it off, in eV", "methods_and_checks": ["Molecular dynamics in r²SCAN in VASP, on few k-points, with each threshold found to within 3%. Where surfaces are compared, each has one site, chosen for its few bonds to the host, and beside a foreign atom if any is. It needn't be the easiest site. A group's atoms all get the same velocity, and the threshold for a recoil of just one of them could be quite different. A sample was searched again in other functionals. Three thresholds in r²SCAN were checked against electron-beam damage. A threshold's largest part is the energy to free an atom, which was checked by 24 elements' cohesive energies, without zero-point or spin–orbit terms. In r²SCAN those are a mean of 0.36 eV (6%) off, and the differences between elements 0.51 eV (25%), of which 94% have the right sign. The three thresholds meet the marks that were set beforehand, but those differences miss theirs, of 20%, so a comparison between elemental solids is rough."], "members": [{"member": "H from atom 72, with 1 bond to Si", "r²SCAN": 3.59, "PBEsol": 3.59, "RPBE": 3.4}, {"member": "SiH from atom 65, with 3 bonds to Si", "note": "After a weaker kick it comes back while moving fast sideways, and might then bounce off.", "r²SCAN": 9.1}]}, {"quantity": "the frozen removal energy, in eV", "methods_and_checks": ["In VASP, on few k-points. The energy to take the kicked atoms far away with every atom frozen, theirs and the slab's, as single points on the r²SCAN structure. The slab and the free atoms are each neutral, and each the lowest that a few starting spins led to. The other methods start from r²SCAN's electronic states, and only rVV10 has long-range dispersion. Nothing relaxes, so it's more than a desorption energy. It can't be measured."], "members": [{"member": "H from atom 72, with 1 bond to Si", "r²SCAN": 3.49, "r²SCAN+rVV10": 3.5, "PBEsol": 3.47, "RPBE": 3.33, "HSE06": 3.48}, {"member": "SiH from atom 65, with 3 bonds to Si", "r²SCAN": 6.89, "r²SCAN+rVV10": 7.04, "PBEsol": 6.86, "RPBE": 6.14, "HSE06": 7.08}], "agreement": {"margin": 0.1, "all methods": {"on_each_member's_sign": {"agree": 2, "disagree": 0}, "on_each_pair's_order": {"agree": 1, "disagree": 0}}, "r²SCAN+rVV10 against r²SCAN": {"on_each_member's_sign": {"agree": 2, "disagree": 0}, "on_each_pair's_order": {"agree": 1, "disagree": 0}, "mean_difference": 0.08, "mean_absolute_difference_as_percent_of_the_mean_size": 1.5, "mean_absolute_difference_in_changes_between_members_as_percent_of_their_mean_size": 4.1}, "PBEsol against r²SCAN": {"on_each_member's_sign": {"agree": 2, "disagree": 0}, "on_each_pair's_order": {"agree": 1, "disagree": 0}, "mean_difference": -0.025, "mean_absolute_difference_as_percent_of_the_mean_size": 0.5, "mean_absolute_difference_in_changes_between_members_as_percent_of_their_mean_size": 0.3}, "RPBE against r²SCAN": {"on_each_member's_sign": {"agree": 2, "disagree": 0}, "on_each_pair's_order": {"agree": 1, "disagree": 0}, "mean_difference": -0.455, "mean_absolute_difference_as_percent_of_the_mean_size": 8.8, "mean_absolute_difference_in_changes_between_members_as_percent_of_their_mean_size": 17.4}, "HSE06 against r²SCAN": {"on_each_member's_sign": {"agree": 2, "disagree": 0}, "on_each_pair's_order": {"agree": 1, "disagree": 0}, "mean_difference": 0.09, "mean_absolute_difference_as_percent_of_the_mean_size": 1.9, "mean_absolute_difference_in_changes_between_members_as_percent_of_their_mean_size": 5.9}}}]}